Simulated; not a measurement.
{"formula": "NaSmCoWO6", "space_group": "P2_1", "property": "electric field gradients and quadrupole couplings", "method": {"name": "r²SCAN+U (U = 2.3 eV on Co and 3 eV on W)", "program": "our DFT code", "known_error": "In our tests on 74 crystals, none a known magnet or with a U, 83 quadrupole couplings lay typically 10% from the measured ones, but small ones can be far off, and in four salts with nearly degenerate d orbitals Fe's Mössbauer splittings were mostly 1.6 to 3 times too large."}, "notes": ["The gradients are for atoms at rest. Vzz is the tensor's principal value of largest size. A coupling is the size of eQVzz/h, for the isotope's tabulated quadrupole moment Q (Stone, IAEA, INDC(NDS)-0833, 2021). A site's number counts its element's sites in the structure's order.", "Spin–orbit coupling is left out, which can move the gradients at and beside W. In our tests it moved some heavy elements' by next to nothing, and Bi's in Bi₂Se₃ by over half.", "We haven't compared a gradient at W with measurement, so the known error doesn't cover it.", "The gradients are those of the magnetic state, whose order, uneven filling of the orbitals or slight distortion can give a site a gradient or an asymmetry that the structure's symmetry forbids. Where it makes a site's atoms differ, the largest is given. An NQR line leaves out the hyperfine field of that order, which would split it.", "Any hyperfine field from the 4f moments of Sm is left out.", "The remaining notes are on the crystal's structure and ground state.", "Sm is calculated as trivalent, with its 4f electrons held in the core, so their moment and levels are left out. Its PAW file is pslibrary's, regenerated with an added f projector that was set by agreement with VASP.", "Sm's empty 4f level may really lie below the conduction band, and narrow the gap.", "The ground state's band edges weren't searched for again with spin–orbit coupling, so its gap with that may be too wide. VASP's runs for spin–orbit coupling didn't start from the ground state's filling of the orbitals, and with a U they may have ended in others.", "In our tests on oxides, the gap in r²SCAN with a U missed measured ones by 0.5 eV on average, and was about as often too wide as too narrow.", "With spin–orbit coupling a gap in r²SCAN+U is usually too narrow, so it needn't be nearer the real one than the gap without.", "The ground state's values with spin–orbit coupling are our DFT code's without it, plus the changes that VASP finds in r²SCAN+U, since our DFT code can't add it with our PAW files that hold 4f electrons in the core.", "r²SCAN+U can choose the wrong magnetic order, or give one to a crystal that really has none."], "caution": "The crystal's structure or ground state is in some doubt; see the notes after the results.", "values": {"sites": {"Na": {"Vzz_1e21_V_per_m2": -0.69, "asymmetry": 0.62, "Vzz_axis": "at 50° to its shortest bond (to O)", "isotope": "23Na", "quadrupole_coupling_size_MHz": 1.74, "highest_NQR_line_MHz": 0.922}, "Sm": {"Vzz_1e21_V_per_m2": null}, "Co": {"Vzz_1e21_V_per_m2": 9.89, "asymmetry": 0.19, "isotope": "59Co", "quadrupole_coupling_size_MHz": 100, "highest_NQR_line_MHz": 21.5}, "W": {"Vzz_1e21_V_per_m2": 8.05, "asymmetry": 0.45}, "O1": {"Vzz_1e21_V_per_m2": 2.26, "asymmetry": 0.14, "isotope": "17O", "quadrupole_coupling_size_MHz": 1.4, "highest_NQR_line_MHz": 0.419}, "O2": {"Vzz_1e21_V_per_m2": 3.02, "asymmetry": 0.43, "isotope": "17O", "quadrupole_coupling_size_MHz": 1.87, "highest_NQR_line_MHz": 0.542}, "O3": {"Vzz_1e21_V_per_m2": 3.77, "asymmetry": 0.35, "isotope": "17O", "quadrupole_coupling_size_MHz": 2.33, "highest_NQR_line_MHz": 0.684}, "O4": {"Vzz_1e21_V_per_m2": 2.07, "asymmetry": 0.41, "isotope": "17O", "quadrupole_coupling_size_MHz": 1.28, "highest_NQR_line_MHz": 0.372}, "O5": {"Vzz_1e21_V_per_m2": 3.63, "asymmetry": 0.34, "isotope": "17O", "quadrupole_coupling_size_MHz": 2.25, "highest_NQR_line_MHz": 0.66}, "O6": {"Vzz_1e21_V_per_m2": 4.15, "asymmetry": 0.24, "isotope": "17O", "quadrupole_coupling_size_MHz": 2.57, "highest_NQR_line_MHz": 0.763}}}, "structure": {"cell": {"a": 5.415, "b": 5.543, "c": 7.83, "beta": 90.3}, "sites": [["Na", "2a", 0.246, 0, 0.0007], ["Sm", "2a", 0.2627, 0.0906, 0.5001], ["Co", "2a", 0.2505, 0.5391, 0.7525], ["W", "2a", 0.2418, 0.535, 0.2328], ["O", "2a", 0.0448, 0.219, 0.7793], ["O", "2a", 0.0715, 0.2414, 0.2148], ["O", "2a", 0.1563, 0.508, 0.4936], ["O", "2a", 0.3302, 0.5652, 0.0107], ["O", "2a", 0.4446, 0.8082, 0.3092], ["O", "2a", 0.4725, 0.835, 0.6927]], "relaxed_in": "r²SCAN+U (U = 2.3 eV on Co and 3 eV on W)", "starting_structure": "a calculated one from the Open Quantum Materials Database"}, "ground_state": {"method": "r²SCAN+U", "program": "our DFT code", "energy_above_hull_meV_per_atom": 0, "magnetic_order_without_4f_moments": "antiferromagnetic"}, "notes_on_the_results": {"notes": ["In 10²¹ V/m², Vzz comes out as −10.5 (asymmetry 0.09) at Sm. That isn't given as a value, since the 4f electrons are frozen as a round shell, which leaves out their own gradient.", "The remaining notes are on the crystal's structure and ground state.", "The electrons with a U may settle in several states, and this is the lowest that a search found in this cell."]}, "run_times": {"this_property": ["Our DFT code, r²SCAN+U single point with electric field gradients (40 atoms, 96 k-points, spin-polarised): 3.8 min on 16 vCPUs (AMD EPYC)."]}}